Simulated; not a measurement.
{"formula": "CuSn4S8", "space_group": "F-43m", "property": "Mössbauer parameters", "of": {"nucleus": "119Sn"}, "method": {"name": "r²SCAN", "program": "dft", "known_error": "In our tests its isomer shifts missed 27 measured ones by 0.12 mm/s on average, and its splittings were typically a quarter off, and too large for tin(II)."}, "notes": ["The parameters are for atoms at rest. Velocities are for the γ ray of 23.87 keV. The splitting has the sign of eQVzz, for the excited level's tabulated quadrupole moment Q of −132 mb (Stone, IAEA, INDC(NDS)-0833, 2021).", "The isomer shift is against CaSnO₃ or SnO₂, from the density at the nucleus by a straight line that is fitted to the measured shifts of 27 sites. How well it ranks similar crystals hasn't been tested.", "Spin–orbit coupling is left out, which can move the gradients at and beside Sn. In our tests it moved some heavy elements' by next to nothing, and Bi's in Bi₂Se₃ by over half."], "structure": {"cell": {"a": 10.497}, "sites": [["Cu", "4a", 0, 0, 0], ["Sn", "16e", 0.3781, 0.3781, 0.3781], ["S", "16e", 0.127, 0.127, 0.127], ["S", "16e", 0.6238, 0.6238, 0.6238]], "relaxed_in": "r²SCAN", "starting_structure": "a calculated one from the Materials Project"}, "values": {"sites": {"Sn": {"isomer_shift_mm_per_s": 1.59, "quadrupole_splitting_mm_per_s": 0.09, "Vzz_1e21_V_per_m2": -1.04, "asymmetry": 0, "Vzz_axis": "along ⟨111⟩"}}}, "ground_state": {"method": "r²SCAN", "program": "dft", "energy_above_hull_meV_per_atom": 22, "magnetic_order": "none"}, "notes_on_the_results": {"notes": ["By Löwdin's projections, Sn's valence shell holds 1.29 s and 1.94 p electrons, of which the p orbital along the axis of Vzz holds 0.65 electrons, and the two across it 0.64 each on average. These counts move charge from anions to cations, so they compare only between sites with like neighbours, and to about 0.03 electron. In our tests an imbalance of under 0.2 electron followed the gradient poorly. In a few test crystals an s electron was worth about +3.6 mm/s of shift, and a p electron −0.4.", "The remaining notes are on the crystal's structure and ground state.", "The ground state's Fermi level lies about 0.6 eV above a gap of about 0.8 eV, with 1 electron between them for every 13 atoms."]}, "run_times": {"this_property": ["r²SCAN single point with electric field gradients, 2 runs (13 atoms): 15 s (7×7×7 k-mesh) and 24 s (9×9×9 k-mesh) on 4 vCPUs (AMD EPYC).", "r²SCAN single point (13 atoms, 7×7×7 k-mesh): 21 s on 4 vCPUs (AMD EPYC).", "Together these used 4.0 vCPU-minutes."]}}